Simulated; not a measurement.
{"formula": "Ba6Y2W3O18", "space_group": "R-3m", "property": "lattice thermal conductivity", "of": {"temperature_K": 600}, "method": {"name": "the phonons' Boltzmann equation with three-phonon, four-phonon and isotope scattering, and wave-like tunnelling between branches, on forces from r²SCAN", "program": "The DFT code, phono3py 4.13 and FourPhonon 1.3, with our own scripts for the force constants", "known_error": "In our test of r²SCAN near 300 K on 7 crystals with such strongly damped phonons, it was typically a factor of 1.4 from the measured value, and mostly too low."}, "notes": ["The crystal is taken as perfectly ordered, and any mixing of its elements on one kind of site, as in a solid solution, would usually lower the conductivity, and greatly if their masses differ widely.", "The conductivity is a mean over directions, for the perfect lattice as it is at 0 K, whether or not that survives to this temperature.", "The force constants were fitted to the forces in 50 randomly displaced supercells, with Born charges found by perturbation theory with r²SCAN.", "The strongest bonds set the cubic forces' share, which says little of a loosely held atom.", "The carriers' medians are weighted by the heat that each mode carries, and that of the free path needn't be the product of the other two. These medians follow whichever modes still carry the heat, so more scattering can raise them.", "Branches are counted from the lowest at each wavevector.", "The phonons' mesh has 243 wavevectors, and a listed mode's share of the heat is that of all its equivalent wavevectors together. The modes nearest Γ also stand for the longer waves that the mesh misses, so their shares, and those of the lowest frequencies, depend on the mesh. The four-phonon rates are sampled at random, so the lifetime and share of a mode that is scattered mostly that way can be far off.", "Tunnelling between branches is in the conductivity, and is left out of the shares of the heat and of the medians.", "An element's sites are numbered in the order in which the structure lists them.", "Wavevectors q are in the reciprocal axes of the conventional cell.", "The values leave out spin–orbit coupling.", "The remaining notes are on the crystal's structure and ground state.", "In a wide-gap oxide of Ti, V, Nb, Ta, Mo or W, the gap in r²SCAN is typically 0 to 15% below the measured edge of absorption, by our tests."], "caution": "Some of these results are doubtful; see the notes after them.", "structure": {"cell": {"a": 5.894, "c": 42.906}, "sites": [["Ba", "6c", 0, 0, 0.0884], ["Ba", "6c", 0, 0, 0.1872], ["Ba", "6c", 0, 0, 0.3639], ["Y", "6c", 0, 0, 0.2752], ["W", "3a", 0, 0, 0], ["W", "6c", 0, 0, 0.4491], ["O", "18h", 0.1531, 0.8469, 0.4186], ["O", "18h", 0.1546, 0.8454, 0.9743], ["O", "18h", 0.1579, 0.8421, 0.5302]], "relaxed_in": "r²SCAN", "starting_structure": "a guess, made by putting other elements into another crystal's structure, and relaxing or resizing it with learned potentials"}, "values": {"isochoric_heat_capacity_MJ_per_m3_K": 2.63}, "ground_state": {"method": "r²SCAN", "program": "dft", "energy_above_hull_meV_per_atom": 0, "magnetic_order": "none"}, "notes_on_the_results": {"notes": ["The conductivity would be 22% higher without four-phonon scattering, and unchanged in the relaxation-time approximation.", "Our own correction for the longest sound waves, which phono3py's mesh samples poorly, gives 7% of the conductivity.", "The grains' walls are taken to scatter every phonon. The conductivity in grains includes 0.62 W/(m K) of tunnelling, which was calculated again with the walls' scattering added to the modes' widths. The values by axis within one grain include tunnelling.", "Tunnelling isn't calculated again for the mean values without four-phonon scattering and with one isotope of each element, but is held at 0.62 W/(m K).", "By the fitted force constants, the lowest optical mode at Γ is 44 cm⁻¹, moving the atoms mostly perpendicular to c, with 100% of its kinetic energy on O (47% on O3 and 34% on O1); and the lowest mode of the waves that double the cell, at q = (0, 0, 3/2), is 26 cm⁻¹, moving the atoms mostly perpendicular to c, with 40% of its kinetic energy on Ba (25% on Ba3 and 14% on Ba1), 29% on W (15% on W1 and 14% on W2), 18% on O and 13% on Y. Under 40 cm⁻¹ the fit can be off by tens of cm⁻¹, and can hide a weak instability. A mode can be low because its atoms are heavy, so these shares needn't show which atom is held most loosely. But a separate calculation by frozen waves gave 33 cm⁻¹ for the lowest optical mode at Γ. So at least one of the two calculations is off there, and the conductivity may be too.", "At 600 K its phonons are strongly damped. Heat then also shifts their frequencies, which is left out, and can change the value by a third or more.", "A separate calculation of its harmonic spectrum, by frozen waves, found no imaginary mode at its own wavevectors."]}, "run_times": {"this_property": ["Drawing of randomly displaced supercells: 2 s on 4 vCPUs (AMD EPYC).", "r²SCAN single point, 54 runs: from 10 s (87 atoms, 4 k-points) to 44 s (145 atoms, 6 k-points) on 16 vCPUs (AMD EPYC), summing to 17 min.", "r²SCAN DFPT permittivity and Born charges with their ground state (29 atoms, 25 k-points, further k-points of its own for the field's response): 35 s on 16 vCPUs (AMD EPYC).", "phono3py and FourPhonon, phonon Boltzmann transport with three-phonon scattering and randomly sampled four-phonon processes, after a fit of force constants to given forces (29 atoms, 243 three-phonon q-points): 22 min on 16 vCPUs (Intel Xeon).", "Together these used 11 vCPU-hours."]}}